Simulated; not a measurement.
{"capacitor": "A film of wurtzite Al₀.₈₆Sc₀.₁₄N (0001), 8 cation planes thick, at the polar bulk's lattice, between Al(111) electrodes", "model": "It's a periodic stack at 0 K, which starts as one domain with abrupt, coherent interfaces, though the search may move their outermost anions. One slab of the electrode joins the film's top to the next image's bottom, which shorts the capacitor. The cell's area is 60.9 Å², each plane has 7 of the film's cations, and the electrodes are strained onto it. The alloy is one ordered arrangement, with the same composition in every layer, and its rarer cations in zigzag chains of neighbours across the film, so its gap can differ from a random alloy's. Unless a change is named, the film starts stoichiometric, in whole bilayers. Polarisation is counted from the flat, layered form's, so it points to the metal-polar face.", "method": "Plane-wave PAW DFT in VASP 6.6.1 at 520 eV, with 4 irreducible k-points, Gaussian smearing of 0.15 eV and no spin. For each face the learned potential PET-MAD proposed structures, from a basin-hopping search of the registry and the outermost atoms' places, at one orientation of the electrode. Where it found several low ones, they were ranked by three DFT steps each, in a film of 6 cation planes whose middle was held as in the bulk. The whole stack's atoms and its third cell vector were then relaxed in r²SCAN+rVV10, with PET-MAD proposing the steps. Every other method is a single point on that structure. A barrier is the distance from the Fermi level to the film's band edge, extrapolated to its outermost cations along the straight line of the electrostatic potential at its middle's atoms, whose slope is the field. In a polar (001) fluorite that line is fitted with a tail from each face, which falls to 31% a plane, so its field is the one that the middle would have without the faces' distortions. r²SCAN+rVV10's edges are those of a crystal that repeats the film's middle, on a Γ-centred mesh and without spin–orbit coupling. Each other method's edges are those, moved by its difference from r²SCAN+rVV10 in the bulk. r²SCAN+rVV10, PBEsol, LDA and RPBE, whose gaps are too small, are each self-consistent in the whole stack, as is TASK, whose gap is wider. The values with HSE06's edges keep r²SCAN+rVV10's potential and Fermi level in the stack. The polarisation is the Berry phase of the crystal that repeats the middle, and the displacement field adds the electrons' response to the film's field, by PBEsol's optical permittivity. A layer's offset is null where it lacks a fifth or more of the bulk's anions. A contact is a pair within 1.2 times the sum of its covalent radii, and isn't a bond where anions lie between two metals.", "known_errors": "These ideal interfaces miss our marks against measured ones, which are rough, oxidised and full of defects. Our 52 barriers with HSE06's edges are a mean of 0.6 eV (28%) off, counting three that we couldn't calculate as wholly wrong, and their changes between electrodes 0.47 eV (94%), with 71% of signs right. In GaN the Fermi level always came out too near the valence band, by up to 1.2 eV. In our own tests, HSE06 in the whole stack differed from its edges alone by a mean of 0.15 eV, and by up to 0.7 (25%). An electrode twice as thick moved two stacks' barriers by up to 0.07 eV (3%), and Quantum ESPRESSO matched VASP's PBEsol barriers to a mean of 0.01 eV (under 1%). The barriers' changes on switching also miss our mark. Eight are a mean of 0.7 eV (130%) from measured ones, which is worse than guessing no change. SrRuO₃'s screening length on BaTiO₃ is 2.1 and 3.4 times two measured ones. An electrode twice as thick moved two stacks' changes by 0.05 eV (14 and 10%). Faces of nearly the same energy can have very different barriers, and the search can miss a lower one. Between HfO₂, Hf₀.₅Zr₀.₅O₂ and ZrO₂ on one electrode, beyond the usual shift between those films, 30% of the barriers differed by over 0.25 eV (14% of their mean), and the worst by 2.5 eV, which can reverse the change on switching. So such a difference may come from the face that was found, and not from the film or electrode.", "numerical_checks": "The relaxation took 10 DFT points, and left a largest force of 0.018 eV/Å. A single point with spin ended with no moment over 0.05 µB. A finer k-mesh moves PBEsol's barriers by up to 0.030 eV (0.9% of its gap), and the voltage across the film from 0.219 to 0.222 V (by 1%).", "the_film's_bulk": {"lattice": "stress-free", "atoms_in_its_cell": 28, "that_cell's_r²SCAN+rVV10_edges_A": [8.374, 8.395, 4.972], "angles_deg": [90.0, 90.0, 120.0], "gaps_eV": {"r²SCAN+rVV10": 3.91, "PBEsol": 3.4, "LDA": 3.35, "RPBE": 3.53, "TASK": 4.55, "HSE06": 4.85}, "the_polar_phase's_r²SCAN+rVV10_polarisation_across_the_film_uC_per_cm2": 123.4, "its_PBEsol_optical_permittivity": 5.12}, "the_electrodes": {"crystal": "fcc Al", "face": "Al(111)", "r²SCAN+rVV10_bulk_a_b_c_A": [3.984, 3.984, 3.984], "principal_strains_to_fit_the_film_percent": [-0.6, -0.9], "atomic_planes": 5, "atoms_in_its_first_plane": {"Al": 9}}, "on_switching": {"about": "The downward state is the upward one inverted. Each polarity has its own lowest interfaces, so these include any change in their bonding or registry, which a real electrode may not follow. The effective screening length is ε₀ times the barrier's change over the displacement field's, and is negative where that bonding outweighs the imperfect screening.", "either_electrode": {"electron_barrier_with_the_polarisation_pointing_away_less_towards_it_eV": {"r²SCAN+rVV10": -0.25, "PBEsol": -0.22, "LDA": -0.21, "RPBE": -0.23, "TASK": -0.3, "the_methods_agree_in_sign": "yes", "PBEsol_on_a_finer_k-mesh": -0.22}, "r²SCAN+rVV10_effective_screening_length_A": -0.009}}, "polarised_upwards": {"outcome": "It stays polar, with 101% of the bulk's polarisation across its middle.", "between_the_outermost_cation_planes_A": 17.46, "barriers_at_the_bottom_and_top_eV": {"HSE06's edges on r²SCAN+rVV10's line-up": {"for_electrons": [1.64, 1.89], "for_holes": [3.24, 2.98]}, "r²SCAN+rVV10": {"for_electrons": [1.31, 1.57], "for_holes": [2.62, 2.37]}, "PBEsol": {"for_electrons": [1.07, 1.29], "for_holes": [2.36, 2.14]}, "LDA": {"for_electrons": [1.0, 1.21], "for_holes": [2.37, 2.16]}, "RPBE": {"for_electrons": [1.18, 1.4], "for_holes": [2.38, 2.15]}, "TASK": {"for_electrons": [1.62, 1.92], "for_holes": [2.96, 2.66]}, "PBEsol_on_a_finer_k-mesh": {"for_electrons": [1.04, 1.26], "for_holes": [2.39, 2.16]}}, "upward_field_in_the_film_MV_per_cm": {"r²SCAN+rVV10": 1.5, "PBEsol": 1.3, "LDA": 1.2, "RPBE": 1.3, "TASK": 1.7}, "r²SCAN+rVV10_in_the_middle": {"upward_polarisation_of_its_structure_at_no_field_uC_per_cm2": 124.0, "upward_displacement_field_uC_per_cm2": 124.7, "strain_across_the_film_percent": 0.1}, "r²SCAN+rVV10_cation_planes_from_the_bottom": {"height_A": [0.0, 2.49, 4.99, 7.47, 9.96, 12.44, 14.93, 17.46], "cations'_offset_above_their_layer's_anions_A": [0.54, 0.56, 0.57, 0.56, 0.56, 0.56, 0.56, 0.6], "that_offset_in_the_bulk_A": [0.56, 0.56, 0.56, 0.56, 0.56, 0.56, 0.56, 0.56], "states_at_the_Fermi_level_per_eV_and_cation": [0.0069, 0.00099, 0.00012, 2.6e-05, 7.9e-05, 0.00041, 0.0055, 0.039], "cations'_mean_Bader_charge_e": [2.32, 2.32, 2.32, 2.32, 2.32, 2.32, 2.32, 2.09]}, "r²SCAN+rVV10_interfaces": {"bottom": {"outermost_cations_to_the_electrode's_first_plane_A": 2.77, "that_plane's_buckling_A": 1.87, "outermost_non-metals'_heights_beyond_those_cations_A": {"N": [0.42, 0.45, 0.58, 0.58, 0.59, 0.59, 0.6]}, "contacts_from_the_film_to_the_electrode": [{"pair": "N–Al", "per_nm2": 11.5, "shortest_and_mean_A": [1.9, 1.92]}, {"pair": "Al–Al", "per_nm2": 1.6, "shortest_and_mean_A": [2.85, 2.85]}, {"pair": "Sc–Al", "per_nm2": 6.6, "shortest_and_mean_A": [3.14, 3.27]}], "Bader_charge_of_the_electrode's_nearer_half_e_per_nm2": 6.38, "outermost_non-metals'_mean_Bader_charges_e": {"N": -2.35}, "search": "PET-MAD relaxed 192 structures, and DFT tried 4. In J/m² over the chosen one they had 0.00, 0.01, 0.08, 0.10 in r²SCAN+rVV10, roughly, and 0.00, 0.10, 0.11, 0.15 on PET-MAD."}, "top": {"outermost_cations_to_the_electrode's_first_plane_A": 2.64, "that_plane's_buckling_A": 0.11, "outermost_non-metals'_heights_beyond_those_cations_A": {"N": [-0.63, -0.63, -0.62, -0.6, -0.6, -0.58, -0.55]}, "contacts_from_the_film_to_the_electrode": [{"pair": "Al–Al", "per_nm2": 8.2, "shortest_and_mean_A": [2.73, 2.79]}, {"pair": "Sc–Al", "per_nm2": 4.9, "shortest_and_mean_A": [2.97, 3.04]}], "Bader_charge_of_the_electrode's_nearer_half_e_per_nm2": -3.19, "outermost_non-metals'_mean_Bader_charges_e": {"N": -2.33}, "search": "PET-MAD relaxed 192 structures, and DFT tried 2. In J/m² over the chosen one they had 0.00, 0.36 in r²SCAN+rVV10, roughly, and 0.00, 0.31 on PET-MAD."}}, "r²SCAN+rVV10_structure": {"formula": "N56Sc8Al93", "cell_A": [[8.374, 0.0, 0.0], [-4.201, 7.268, 0.0], [-2.43, 3.133, 32.863]], "only_these_atoms_are_printed": "those from 0.7 Å inside the outermost cations' planes to 3.7 Å outside", "atoms_x_y_z_A": "Al 0.01 0.04 -3.66; Al 0.54 7.01 -2.51; Al -2.05 4.32 -2.49; Al 6.74 1.66 -2.47; Al 1.51 3.40 -2.47; Al 3.64 5.10 -2.46; Al 4.18 2.49 -2.39; Al 2.15 0.74 -2.32; N 0.64 6.66 -0.60; N -1.80 4.61 -0.59; N 7.03 1.61 -0.59; N 1.16 3.53 -0.58; N 3.53 5.41 -0.58; N 4.20 2.52 -0.45; N 1.98 0.48 -0.42; Sc 8.33 0.07 -0.18; Al -1.12 6.27 -0.01; Al 1.76 5.24 -0.01; Al -0.63 3.23 0.00; Al 5.33 1.13 0.06; Al 4.81 4.20 0.06; Al 2.43 2.25 0.08; N 2.43 2.31 16.83; N 1.79 5.27 16.83; N -1.10 6.22 16.84; N -0.60 3.18 16.86; N 5.35 1.14 16.86; N 4.82 4.25 16.88; N 8.25 0.06 16.91; Al 1.18 3.58 17.42; Al 0.64 6.65 17.42; Al 3.56 5.59 17.44; Al -1.76 4.58 17.46; Al 4.19 2.54 17.46; Al 7.14 1.47 17.46; Sc 1.82 0.45 17.57; Al 4.54 3.83 20.05; Al 6.01 1.45 20.08; Al -1.05 3.89 20.09; Al 3.16 6.26 20.10; Al 3.22 1.45 20.10; Al 1.74 3.85 20.10; Al 0.37 1.44 20.11; Al 0.37 6.30 20.12; Al -2.45 6.25 20.15"}}, "notes_on_the_results": {"doubts": ["In this stack, the bottom electrode's planes 1 and 2, counted from the film, rearranged, with atoms up to 1.1 Å (rms) from its crystal's sites."]}, "run_times": ["r²SCAN+rVV10 relaxation of the film's bulk crystal in VASP (28 atoms): 7,406 s on 32 vCPUs (AMD EPYC).", "r²SCAN+rVV10, PBEsol, LDA, RPBE, TASK band edges of the film's bulk crystal in VASP (28 atoms): 233 s on 32 vCPUs (AMD EPYC).", "HSE06 band edges of the film's bulk crystal in VASP (28 atoms): 884 s on 32 vCPUs (AMD EPYC).", "r²SCAN+rVV10 Berry phases and PBEsol optical permittivity of the film's bulk crystal in VASP (28 atoms): 1,209 s on 32 vCPUs (AMD EPYC).", "r²SCAN+rVV10 relaxation of an electrode's bulk crystal in VASP (4 atoms): 194 s on 16 vCPUs (AMD EPYC).", "search for an interface's structure with the learned potential PET-MAD, 2 runs (101 atoms): 450 to 622 s each on 32 vCPUs (Intel Xeon).", "first relaxation of a capacitor with the learned potential PET-MAD, 6 runs (129 to 157 atoms): 15 to 30 s each on 8 vCPUs (AMD EPYC).", "r²SCAN+rVV10 relaxation of a capacitor in VASP, with steps from PET-MAD, 7 runs (129 to 157 atoms): 1,260 to 4,302 s each on 32 vCPUs (AMD EPYC, Intel Xeon).", "r²SCAN+rVV10 single point of a capacitor in VASP, with Bader charges by critic2 (157 atoms): 1,462 s on 32 vCPUs (AMD EPYC).", "PBEsol, LDA, RPBE single points of a capacitor in VASP (157 atoms): 1,016 s on 32 vCPUs (AMD EPYC).", "PBEsol single point of a capacitor in VASP (157 atoms): 466 s on 32 vCPUs (AMD EPYC).", "r²SCAN+rVV10 single point of a capacitor with spin in VASP (157 atoms): 2,044 s on 32 vCPUs (Intel Xeon).", "TASK single point of a capacitor in VASP (157 atoms): 784 s on 32 vCPUs (AMD EPYC).", "r²SCAN+rVV10 band edges and Berry phase of a crystal that repeats the film's middle in VASP (28 atoms): 134 s on 32 vCPUs (AMD EPYC)."]}